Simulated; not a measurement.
{"formula": "NbPCl10", "space_group": "P-1", "property": "effective masses", "method": {"name": "r²SCAN+rVV10 without spin–orbit coupling or phonons, as the bare bands' conductivity masses, averaged over each edge's carriers at 300 K", "program": "The DFT code and BoltzTraP2 26.3.1"}, "notes": ["A carrier's mass is the harmonic mean over directions.", "The distance to the next band is the least at one k-point, among the states within 0.1 eV of the edge.", "Coordinates of k are in the reciprocal axes of the conventional cell.", "The remaining notes are on the crystal's structure and ground state.", "In a crystal of molecules, the gap in r²SCAN+rVV10 was typically 35 to 45% narrower than by G₀W₀ in our tests."], "values": {"electron_mass_mₑ": 3.6, "electron_masses_by_direction_mₑ": {"at 3° from b": 1.9, "at 6° from c": 5.3, "at 7° from the normal to the bc plane": 9.2}, "electron_density_of_states_mass_mₑ": 3.5, "effective_density_of_conduction_states_at_300_K_per_cm3": 1.6e+20, "conduction_bottom_at": "zone-boundary point k = (0.5, 0, 0)", "distance_to_the_next_conduction_band_eV": 0.0, "hole_mass_mₑ": 5.2, "hole_masses_by_direction_mₑ": {"at 6° from b": 2.6, "at 6° from the normal to the bc plane": 6.7, "normal to the ab plane": 21}, "hole_density_of_states_mass_mₑ": 5.7, "effective_density_of_valence_states_at_300_K_per_cm3": 3.4e+20, "valence_top_at": "zone-boundary point k = (0.5, 0, 0)", "distance_to_the_next_valence_band_eV": 0.0}, "structure": {"cell": {"a": 6.773, "b": 7.131, "c": 13.283, "alpha": 89.93, "beta": 87.75, "gamma": 105.63}, "sites": [["Nb", "1a", 0, 0, 0], ["Nb", "1b", 0, 0, 0.5], ["P", "2i", 0.3729, 0.5909, 0.24], ["Cl", "2i", 0.0893, 0.0069, 0.3269], ["Cl", "2i", 0.1204, 0.2797, 0.8947], ["Cl", "2i", 0.1063, 0.5209, 0.3111], ["Cl", "2i", 0.1353, 0.8115, 0.8834], ["Cl", "2i", 0.2449, 0.3034, 0.5198], ["Cl", "2i", 0.2509, 0.8335, 0.5357], ["Cl", "2i", 0.3152, 0.0808, 0.0806], ["Cl", "2i", 0.336, 0.5846, 0.0954], ["Cl", "2i", 0.4729, 0.1509, 0.7203], ["Cl", "2i", 0.4764, 0.5954, 0.7233]], "relaxed_in": "r²SCAN+rVV10", "starting_structure": "a measured one from the Crystallography Open Database"}, "ground_state": {"method": "r²SCAN+rVV10", "program": "dft", "energy_above_hull_meV_per_atom": 0, "magnetic_order": "none"}, "notes_on_the_results": {"notes": ["The remaining notes are on the crystal's structure and ground state.", "Its volume ends 7% smaller than in the measured structure from which it began. The calculation leaves out thermal and zero-point expansion."], "on_the_method": {"known_error": "We have no test on crystals of molecules or on bands as narrow as its electrons' and holes', whose masses depend strongly on the functional, and whose real carriers often hop as small polarons."}}, "run_times": {"this_property": ["r²SCAN+rVV10 single point with band energies, 6 runs (24 atoms, 18 k-points): from 7 s (bands at 1 k-point) to 57 s (bands at 320 k-points) on 16 vCPUs (AMD EPYC), summing to 2.9 min.", "BoltzTraP2, band interpolation and Boltzmann transport (24 atoms, 17 bands, 380 irreducible k-points): 10 s on 4 vCPUs (AMD EPYC).", "Together these used 47 vCPU-minutes."]}}